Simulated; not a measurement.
{"formula": "CaBiO3", "space_group": "R3", "property": "electric field gradients and quadrupole couplings", "method": {"name": "r²SCAN", "program": "dft", "known_error": "In our tests on 74 crystals, 83 quadrupole couplings of various elements lay typically 10% from the measured ones, and within 25% four times in five, though small ones can be far off."}, "notes": ["The gradients are for atoms at rest. Vzz is the tensor's principal value of largest size. A coupling is the size of eQVzz/h, for the isotope's tabulated quadrupole moment Q (Stone, IAEA, INDC(NDS)-0833, 2021, and for Bi arXiv:2503.19488). A site's number counts its element's sites in the structure's order. The gradients are calculated with harder PAW data than usual, which can change the gradients at elements other than Bi by about a tenth.", "Spin–orbit coupling is left out, which can move the gradients at and beside Bi. In our tests it moved some heavy elements' by next to nothing, and Bi's in Bi₂Se₃ by over half.", "The remaining notes are on the crystal's structure and ground state.", "The gap in r²SCAN is typically 20 to 30% too narrow, by our tests."], "structure": {"cell": {"a": 5.818, "c": 15.287}, "sites": [["Ca", "3a", 0, 0, 0], ["Ca", "3a", 0, 0, 0.494], ["Bi", "3a", 0, 0, 0.2181], ["Bi", "3a", 0, 0, 0.7081], ["O", "9b", 0.0443, 0.7081, 0.7734], ["O", "9b", 0.0612, 0.3761, 0.2813]], "relaxed_in": "r²SCAN", "starting_structure": "a calculated one from the Alexandria database"}, "values": {"sites": {"Ca1": {"Vzz_1e21_V_per_m2": 2.79, "asymmetry": 0.0, "isotope": "43Ca", "quadrupole_coupling_size_MHz": 2.75, "highest_NQR_line_MHz": 0.59}, "Ca2": {"Vzz_1e21_V_per_m2": 1.46, "asymmetry": 0.0, "isotope": "43Ca", "quadrupole_coupling_size_MHz": 1.44, "highest_NQR_line_MHz": 0.308}, "Bi1": {"Vzz_1e21_V_per_m2": 5.69, "asymmetry": 0.0, "Vzz_axis": "along c", "isotope": "209Bi", "quadrupole_coupling_size_MHz": 58.1, "highest_NQR_line_MHz": 9.68}, "Bi2": {"Vzz_1e21_V_per_m2": 5.86, "asymmetry": 0.0, "Vzz_axis": "along c", "isotope": "209Bi", "quadrupole_coupling_size_MHz": 59.8, "highest_NQR_line_MHz": 9.97}, "O1": {"Vzz_1e21_V_per_m2": 11.6, "asymmetry": 0.11, "isotope": "17O", "quadrupole_coupling_size_MHz": 7.16, "highest_NQR_line_MHz": 2.14}, "O2": {"Vzz_1e21_V_per_m2": 9.22, "asymmetry": 0.24, "isotope": "17O", "quadrupole_coupling_size_MHz": 5.71, "highest_NQR_line_MHz": 1.69}}}, "ground_state": {"method": "r²SCAN", "program": "dft", "energy_above_hull_meV_per_atom": 20, "magnetic_order": "none"}, "notes_on_the_results": {"notes": ["By Löwdin's projections, Bi1's p orbital along the axis of Vzz holds 0.54 electrons, and the two across it 0.53 each on average; Bi2's p orbital along the axis of Vzz holds 0.57 electrons, and the two across it 0.57 each on average. These counts move charge from anions to cations, so they compare only between sites with like neighbours, and to about 0.03 electron. In our tests an imbalance of under 0.2 electron followed the gradient poorly.", "The remaining notes are on the crystal's structure and ground state.", "The crystal lies 20 meV per atom above another structure of this formula, one from OQMD in space group R3 too but with its atoms arranged differently."]}, "run_times": {"this_property": ["r²SCAN single point with electric field gradients (10 atoms, 320 k-points, 800 eV cutoff): 28 s on 4 vCPUs (AMD EPYC).", "r²SCAN single point (10 atoms, 320 k-points): 19 s on 4 vCPUs (AMD EPYC).", "Together these used 3.1 vCPU-minutes."]}}